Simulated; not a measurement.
{"title": "Dissociative adsorption, on bare Pt(111): CCTBA dissociates at its Co–C bond", "sort": "dissociative adsorption", "process": "Steps of this sort occur in chemical vapour and atomic layer deposition. These molecules and this surface are one of many combinations that were calculated for comparison, and need not be a working process.", "equation": "CCTBA → CO* + C₁₁H₁₀Co₂O₅*", "notation": "A star marks what is bound to the surface.", "surface": "bare Pt(111)", "molecules": ["CCTBA, dicobalt hexacarbonyl tert-butylacetylene"], "series": [{"series": "on several surfaces: CCTBA dissociates at its Co–C bond", "what_changes": "the surface", "here": "bare Pt(111)"}], "method": {"slab": "The slab was cut from the bulk crystal, with 4 atomic layers. The lowest 2 are held at the bulk's places. The cell has r²SCAN+rVV10's own lattice constants. For this record DFT relaxed all but the 32 held atoms of the slab's 64 (Pt₆₄), in a periodic cell of 11.10 by 11.10 Å at 120° (1.07 nm²) that is 30 Å high.", "dft": "Plane-wave PAW DFT in our DFT code, with a cutoff of 570 eV (around which the plane waves fade out), a 3×3 mesh of k-points centred on Γ, Gaussian smearing of 0.2 eV and a dipole correction. Each gas is one molecule in a box, at the same cutoff. Structures were converged on r²SCAN+rVV10's own forces, to 0.03 eV/Å unless a doubt says otherwise, by our optimiser, in which a learned potential only chooses the next point. Each energy is then a single point with a search for lower electronic states, magnetic ones included. The values in rev-vdW-DF2 and RPBE are such single points on r²SCAN+rVV10's structures, and not those methods' own minima or saddles. RPBE has no dispersion term, so can put a state that dispersion binds, as it does a large adsorbed molecule, far too high.", "search": "Paths were searched with the potential PET-MAD (PET-MAD-S 1.6, learned from r²SCAN without spin), with D3(BJ) added. From 2 choices of reacting atoms it relaxed 205 poses with the bonds half made, tried to climb from 17 of them to saddles, and drove the bonds from 20 other starts, and found 35 paths, repeats included. The choices were of these sorts: over one Pt atom; with the molecule's Co brought to a Pt atom bonded to nine Pt, and its C to a Pt atom bonded to nine Pt. A second learned potential made 132 further searches for saddles and relaxed 200 poses of the adsorbed gas. 10 of the lowest paths were then tried in DFT. The record gives one that runs downhill from the gas if there is one, and otherwise the lowest, preferring those without side reactions. Each saddle has a negative curvature in DFT, and was followed down on both sides. A lower path, or another reaction altogether, may exist. Any barrier between the gas and the path's start wasn't searched for in DFT.", "zero_point_terms": "They are harmonic, from the vibrations of 9 atoms at and around the reacting bonds, with all the others held. Each is for r²SCAN+rVV10's own states, and needn't suit a method whose value is between others. None is given for a value whose free molecule isn't wholly among those atoms.", "warnings": "The optimiser's points go through the program's interface for dynamics, which can warn of a trajectory's energy whenever the search jumps to an unrelated structure. A real change of electronic state at a given structure shows against its single point, and is then listed as a doubt."}, "known_errors": ["This sort of step missed our check against measurements. Against 10 barriers from the gas to the dissociation of H₂, CH₄ and NH₃ on elemental metals, derived from experiments, r²SCAN+rVV10 was off by 0.34 eV on average (55% of their mean size), and too low in 9. Of 24 differences over 0.3 eV between those cases, r²SCAN+rVV10 had the right sign in 24, and was off by 0.26 eV (35%) on average. Most of the references are for a rigid face, where ours relaxes. That of H₂ on Ru is on the way in from the gas, where ours is a later saddle. No precursor was checked.", "In 97 random steps of this kind, searched with one potential, a second search with twice the tries found a path more than 0.1 eV lower, or one with no barrier, in 16, where barriers averaged 0.9 eV. Three slower ones hadn't ended, and neither search can find a mechanism that wasn't among its routes.", "On our structures, mostly of non-metals, VASP's single points repeated 133 of r²SCAN+rVV10's barriers to 0.008 eV on average (1% of their mean size), and 159 reaction energies to 0.012 eV (1%). A finer k-mesh moved such values by under 0.01 eV on average (under 1%), and by 0.17 eV at most.", "Energies are electronic ones, extrapolated to no smearing, with no zero-point, thermal or entropy terms and no spin–orbit coupling. They hold for this slab and coverage, and the slab's size wasn't varied for this case."], "doubts": ["Some of these results are doubtful; see the notes after them."], "reacting_bonds": {"site_and_mechanism": "over one Pt atom", "bonds_to_break": ["Co71–C72"], "pairs_that_the_search_drew_together": ["Co71–Pt60", "C72–Pt60"]}, "outcome": "One saddle was found on the path.", "values": [{"quantity": "barrier", "definition": "The energy of the saddle less that of the path's start.", "eV": {"r²SCAN+rVV10": 0.24, "rev-vdW-DF2": 0.27, "RPBE": 0.27}, "agreement": "The slab's 2 methods with dispersion span 0.03 eV, or 13% of r²SCAN+rVV10's value.", "zero_point_term_to_add_eV": {"r²SCAN+rVV10": -0.01}}, {"quantity": "saddle's energy from the gas", "definition": "The energy of the saddle less that of the reactants apart. It's negative where the saddle lies below the gas's level.", "eV": {"r²SCAN+rVV10": -2.72, "rev-vdW-DF2": -2.05, "RPBE": 0.42}, "agreement": "The slab's 2 methods with dispersion agree on the sign, and span 0.67 eV, or 25% of r²SCAN+rVV10's value. RPBE, without dispersion, has the opposite sign to r²SCAN+rVV10."}, {"quantity": "reverse barrier", "definition": "The energy of the saddle less that of the path's end.", "eV": {"r²SCAN+rVV10": 0.57, "rev-vdW-DF2": 0.55, "RPBE": 0.5}, "agreement": "The slab's 2 methods with dispersion span 0.02 eV, or 4% of r²SCAN+rVV10's value.", "zero_point_term_to_add_eV": {"r²SCAN+rVV10": -0.01}}, {"quantity": "largest rise", "definition": "Each method's own largest rise from one state to a later one, between the reactants and the products, among the states that it calculated. In r²SCAN+rVV10 it's from the path's start to the saddle.", "eV": {"r²SCAN+rVV10": 0.24, "rev-vdW-DF2": 0.27, "RPBE": 0.42}, "agreement": "The slab's 2 methods with dispersion span 0.03 eV, or 13% of r²SCAN+rVV10's value.", "zero_point_term_to_add_eV": {"r²SCAN+rVV10": -0.01}}, {"quantity": "adsorption energy", "definition": "The energy of the path's start less that of the reactants apart. It's negative where the gas binds, before it reacts. Only places near the reacting sites were searched.", "eV": {"r²SCAN+rVV10": -2.96, "rev-vdW-DF2": -2.32, "RPBE": 0.15}, "agreement": "The slab's 2 methods with dispersion agree on the sign, and span 0.64 eV, or 22% of r²SCAN+rVV10's value. RPBE, without dispersion, has the opposite sign to r²SCAN+rVV10."}, {"quantity": "reaction energy", "definition": "The energy of the path's end less that of the reactants apart. It's negative where the step releases energy. The product is the minimum in which this path ends, and may not be the lowest.", "eV": {"r²SCAN+rVV10": -3.3, "rev-vdW-DF2": -2.6, "RPBE": -0.08}, "agreement": "The slab's 2 methods with dispersion agree on the sign, and span 0.70 eV, or 21% of r²SCAN+rVV10's value. RPBE, without dispersion, has the same sign as r²SCAN+rVV10."}, {"quantity": "reaction energy to the lowest product found", "definition": "The same equation's energy, to the lowest product of a separate search over sites and conformers, which a learned potential proposed and DFT relaxed. No path to that product was calculated. This case's series take this value. Its route or site, before it relaxed: over one Pt atom. In it Co71 is bonded to C76, C74, C70, C69, Pt60, Pt61, Pt57 and Co78; C72 is bonded to O73, Pt55, Pt54 and Pt59.", "eV": {"r²SCAN+rVV10": -5.49, "rev-vdW-DF2": -4.51, "RPBE": -1.39}, "agreement": "The slab's 2 methods with dispersion agree on the sign, and span 0.98 eV, or 18% of r²SCAN+rVV10's value. RPBE, without dispersion, has the same sign as r²SCAN+rVV10."}], "rate_constants": {"about": "log₁₀ of rates in s⁻¹ over one saddle at one site, by harmonic transition-state theory. Each takes its method's energies, and r²SCAN+rVV10's quantum vibrations of the atoms that the zero-point terms cover, with those under 50 cm⁻¹ raised to that. The spread is that of the methods with dispersion. It isn't the whole error, since tunnelling, other paths, anharmonic motion and the other atoms' entropy are left out. None is given where a barrier is too low for the theory, or from a molecule that the method binds by under 3kT. They haven't been checked against measurements, and aren't rates of growth or etching.", "tables": [{"of": "From the path's start over the saddle. The molecule can desorb instead, so this doesn't rank gases by how readily they react.", "rates": [{"celsius": 100, "log10_per_second": {"r²SCAN+rVV10": 9.8, "rev-vdW-DF2": 9.3, "RPBE": null}, "spread_in_decades": 0.5}, {"celsius": 200, "log10_per_second": {"r²SCAN+rVV10": 10.5, "rev-vdW-DF2": 10.1, "RPBE": null}, "spread_in_decades": 0.4}, {"celsius": 300, "log10_per_second": {"r²SCAN+rVV10": 11.0, "rev-vdW-DF2": 10.6, "RPBE": null}, "spread_in_decades": 0.4}, {"celsius": 400, "log10_per_second": {"r²SCAN+rVV10": 11.3, "rev-vdW-DF2": 11.0, "RPBE": null}, "spread_in_decades": 0.3}]}, {"of": "Backwards from the path's end over the saddle.", "rates": [{"celsius": 100, "log10_per_second": {"r²SCAN+rVV10": 5.1, "rev-vdW-DF2": 5.4, "RPBE": 6.0}, "spread_in_decades": 0.3}, {"celsius": 200, "log10_per_second": {"r²SCAN+rVV10": 6.8, "rev-vdW-DF2": 7.0, "RPBE": 7.5}, "spread_in_decades": 0.2}, {"celsius": 300, "log10_per_second": {"r²SCAN+rVV10": 7.8, "rev-vdW-DF2": 8.1, "RPBE": 8.5}, "spread_in_decades": 0.3}, {"celsius": 400, "log10_per_second": {"r²SCAN+rVV10": 8.6, "rev-vdW-DF2": 8.8, "RPBE": 9.1}, "spread_in_decades": 0.2}]}]}, "states": {"about": "All of these are r²SCAN+rVV10's, unless a key names another method. An atom's number is its place in the cell, and a bonded neighbour is any atom within about 1.3 times the sum of the covalent radii, which at a saddle can be a mere contact. Energies count from the surface before the step, with any arriving gas far away. An imaginary wavenumber is from DFT's curvature along a direction that the optimiser's model gave, so its size is a lower limit. Stiff vibrations are the harmonic ones above 1300 cm⁻¹, of the atoms around the reacting bonds alone. Where a molecule has no bound empty level, its LUMO is a state of its box. A d band's centre is taken from 10 eV below the Fermi level to 5 eV above. The dipole is the whole cell's, and is positive where its positive end is on top.", "in_order": [{"state": "the surface before the step", "is": "a minimum", "bonded_neighbours_Å": {"Pt60": "9 Pt at 2.77 to 2.79"}, "bader_charges_e": {"Pt60": -0.05}, "work_function_eV": 5.82, "d_band_centres_from_the_fermi_level_eV": {"Pt60": -2.42}, "dipole_e_Å": 0.0}, {"state": "the arriving gas", "is": "a molecule of Co₂C₁₂H₁₀O₆", "lengths_Å": {"Co71–C72": 1.78}, "stiff_vibrations_per_cm": [1538, 1620, 1656, 2080, 3228], "bonded_neighbours_Å": {"Co71": "C76 1.75, C72 1.78, C74 1.78, C70 1.94, C69 1.97, Co78 2.45", "C72": "O73 1.14, Co71 1.78"}, "bader_charges_e": {"Co71": 0.66, "C72": 1.01}, "homo_lumo_gap_eV": {"r²SCAN+rVV10": 2.75}}, {"state": "the path's start", "is": "a minimum", "energy_eV": -2.96, "lengths_Å": {"Co71–C72": 1.93, "Co71–Pt60": 2.68, "C72–Pt60": 1.97}, "stiff_vibrations_per_cm": [1407, 1440, 1577, 1788, 3233], "bonded_neighbours_Å": {"Pt60": "C72 1.97, Co71 2.68, 9 Pt at 2.76 to 2.91", "Co71": "C76 1.92, C72 1.93, C70 1.95, C74 1.96, C69 2.04, Co78 2.50, Pt60 2.68, Pt61 2.72, Pt57 2.80", "C72": "O73 1.18, Co71 1.93, Pt60 1.97"}, "bader_charges_e": {"Pt60": -0.01, "Co71": 0.64, "C72": 0.87, "sum over the atoms from the gas": -0.08}, "work_function_eV": 4.99, "dipole_e_Å": 0.49, "other_bonds_since_the_reactants": "Pt57–Co71, Pt57–C76, Pt61–Co71 and Pt61–C74 formed"}, {"state": "the saddle", "is": "a saddle", "energy_eV": -2.72, "lengths_Å": {"Co71–C72": 2.53, "Co71–Pt60": 2.71, "C72–Pt60": 1.85}, "imaginary_wavenumber_per_cm": 175, "stiff_vibrations_per_cm": [1422, 1444, 1551, 1985, 3226], "bonded_neighbours_Å": {"Pt60": "C72 1.85, Co71 2.71, 9 Pt at 2.79 to 2.91", "Co71": "C74 1.88, C76 1.89, C70 1.94, C69 2.01, Co78 2.51, Pt61 2.62, Pt60 2.71, Pt57 2.71", "C72": "O73 1.15, Pt60 1.85"}, "bader_charges_e": {"Pt60": 0.04, "Co71": 0.61, "C72": 1.03, "sum over the atoms from the gas": -0.01}, "work_function_eV": 5.01, "dipole_e_Å": 0.48, "other_bonds_since_the_reactants": "Pt57–Co71, Pt57–C76, Pt61–Co71 and Pt61–C74 formed"}, {"state": "the path's end", "is": "a minimum", "energy_eV": -3.3, "lengths_Å": {"Co71–C72": 3.35, "Co71–Pt60": 2.65, "C72–Pt60": 2.0}, "stiff_vibrations_per_cm": [1426, 1450, 1554, 1846, 3225], "bonded_neighbours_Å": {"Pt60": "C72 2.00, Co71 2.65, 9 Pt at 2.79 to 2.99", "Co71": "C74 1.86, C76 1.87, C70 1.96, C69 1.99, Co78 2.48, Pt61 2.59, Pt60 2.65, Pt57 2.66", "C72": "O73 1.17, Pt55 1.97, Pt60 2.00"}, "bader_charges_e": {"Pt60": -0.04, "Co71": 0.61, "C72": 0.96, "sum over the atoms from the gas": 0.0}, "work_function_eV": 5.06, "dipole_e_Å": 0.44, "other_bonds_since_the_reactants": "Pt55–C72, Pt57–Co71, Pt57–C76, Pt61–Co71 and Pt61–C74 formed"}]}, "structures": {"about": "Positions in Å of the reacting groups and the atoms that hold them, with the vacuum along +z. The slab is periodic in its plane, so two bonded atoms may be printed a cell apart. The minima and saddles are r²SCAN+rVV10's.", "the path's start": "Pt55 5.53 1.56 12.75; Pt57 5.47 6.46 13.01; Pt60 6.92 3.94 12.91; Pt61 8.38 6.46 12.95; C65 4.10 4.44 17.06; C66 5.43 4.41 17.83; C67 5.30 5.36 19.04; C68 5.69 2.99 18.35; C69 6.60 4.93 17.03; C70 7.34 6.03 16.95; Co71 7.04 5.47 15.11; C72 6.42 3.67 14.80; O73 5.97 2.70 15.29; C74 8.29 6.97 14.86; O75 8.82 7.83 15.45; C76 5.54 6.66 14.99; O77 4.94 7.32 15.74; Co78 8.53 4.52 16.88; C79 8.91 4.37 18.58; O80 9.16 4.30 19.69; C81 8.65 2.78 16.43; O82 8.77 1.67 16.18; C83 10.11 5.18 16.34; O84 11.13 5.60 16.07; H85 3.31 4.07 17.72; H86 4.11 3.80 16.18; H87 3.83 5.45 16.76; H88 5.06 6.37 18.71; H89 4.49 5.01 19.69; H90 6.22 5.38 19.62; H91 5.81 2.28 17.54; H92 6.58 2.96 18.97; H93 4.84 2.67 18.96; H94 7.42 7.05 17.31", "the saddle": "Pt55 5.52 1.57 12.71; Pt57 5.49 6.49 13.01; Pt60 6.95 3.98 12.99; Pt61 8.41 6.51 12.96; C65 4.08 4.41 16.68; C66 5.28 4.63 17.62; C67 4.90 5.73 18.64; C68 5.56 3.33 18.39; C69 6.54 5.12 16.91; C70 7.29 6.22 16.94; Co71 7.08 5.72 15.07; C72 6.55 3.27 14.66; O73 6.27 2.50 15.47; C74 8.31 7.12 14.84; O75 8.83 7.99 15.44; C76 5.57 6.85 14.97; O77 4.96 7.54 15.69; Co78 8.50 4.74 16.89; C79 8.77 4.61 18.62; O80 8.95 4.55 19.74; C81 8.83 3.02 16.46; O82 9.12 1.94 16.26; C83 10.09 5.46 16.44; O84 11.11 5.89 16.21; H85 3.22 4.11 17.28; H86 4.26 3.63 15.95; H87 3.81 5.33 16.16; H88 4.66 6.66 18.13; H89 4.02 5.41 19.21; H90 5.72 5.91 19.34; H91 5.87 2.52 17.74; H92 6.34 3.49 19.14; H93 4.65 3.03 18.91; H94 7.33 7.22 17.32", "the path's end": "Pt55 5.54 1.61 12.82; Pt57 5.50 6.49 13.02; Pt60 6.97 3.99 13.09; Pt61 8.39 6.48 12.95; C65 4.09 4.39 16.53; C66 5.23 4.66 17.53; C67 4.77 5.77 18.50; C68 5.51 3.39 18.34; C69 6.51 5.14 16.86; C70 7.30 6.21 16.95; Co71 7.05 5.77 15.05; C72 6.30 2.59 14.35; O73 6.29 2.34 15.50; C74 8.30 7.13 14.83; O75 8.83 7.99 15.42; C76 5.56 6.91 14.97; O77 4.94 7.61 15.67; Co78 8.46 4.71 16.79; C79 8.75 4.46 18.50; O80 8.94 4.34 19.62; C81 8.77 3.01 16.26; O82 9.09 1.94 16.03; C83 10.06 5.41 16.39; O84 11.10 5.84 16.19; H85 3.22 4.04 17.09; H86 4.35 3.62 15.81; H87 3.80 5.29 16.00; H88 4.55 6.69 17.96; H89 3.87 5.44 19.03; H90 5.55 5.97 19.24; H91 5.87 2.58 17.71; H92 6.24 3.58 19.13; H93 4.58 3.07 18.83; H94 7.37 7.20 17.37"}, "notes_on_the_results": {"doubts": ["The program warned of the electronic state or energy of the lowest product (unconfirmed nonmagnetic state).", "The program warned of the electronic state or energy of the surface before the step (unconfirmed nonmagnetic state).", "The program warned of the electronic state or energy of the path's start (unconfirmed nonmagnetic state).", "The program warned of the electronic state or energy of the saddle (unconfirmed nonmagnetic state).", "The program warned of the electronic state or energy of the path's end (unconfirmed nonmagnetic state)."]}, "run_times": ["search for the step's paths with the learned potential PET-MAD and D3(BJ) (94 atoms): 2,907 s on 16 vCPUs (Intel Xeon).", "first guesses at the step's saddles with the learned potential PET-MAD and D3(BJ) (94 atoms): 357 s on 16 vCPUs (Intel Xeon).", "searches for saddles and their ends with a learned potential, and not DFT, 3 runs (94 atoms): 10 to 291 s each on one shared H100.", "turning groups about their bonds, with no energies: 3 s on 4 vCPUs (AMD EPYC).", "relaxations with a learned potential, and not DFT, 2 runs (94 atoms): 26 to 37 s each on one shared H100.", "checks of the proposed structures with the learned potential PET-MAD and D3(BJ), 2 runs (94 atoms): 18 to 199 s each on 8 vCPUs (Intel Xeon).", "r²SCAN+rVV10 relaxation in our DFT code, with the learned potential PET-MAD choosing the steps, 8 runs (64 to 94 atoms): 161 to 972 s each on 16 vCPUs (AMD EPYC, Intel Xeon).", "r²SCAN+rVV10 single point in our DFT code, with a search for lower electronic states, 11 runs (64 to 94 atoms): 2,238 to 9,154 s each on 16 vCPUs (AMD EPYC, AMD EPYC 9755, Intel Xeon, Intel Xeon Platinum 8488C).", "r²SCAN+rVV10 relaxation of a molecule in our DFT code, with the learned potential PET-MAD choosing the steps (30 atoms): 104 s on 16 vCPUs (AMD EPYC 9755).", "r²SCAN+rVV10 single point of a molecule in our DFT code, with a search for lower electronic states (30 atoms): 87 s on 16 vCPUs (AMD EPYC).", "r²SCAN+rVV10 search for saddles and their ends in our DFT code, with the learned potential PET-MAD choosing the steps (94 atoms): 19,154 s on 16 vCPUs (Intel Xeon).", "search for the lowest product with the learned potential PET-MAD and D3(BJ) (94 atoms): 213 s on 16 vCPUs (Intel Xeon).", "rev-vdW-DF2 single point in our DFT code, with a search for lower electronic states, 2 runs (64 to 94 atoms): 1,103 to 1,647 s each on 16 vCPUs (Intel Xeon).", "RPBE single point in our DFT code, with a search for lower electronic states, 2 runs (64 to 94 atoms): 611 to 616 s each on 16 vCPUs (AMD EPYC, Intel Xeon).", "rev-vdW-DF2 single point of a molecule in our DFT code, with a search for lower electronic states (30 atoms): 57 s on 16 vCPUs (AMD EPYC).", "RPBE single point of a molecule in our DFT code, with a search for lower electronic states (30 atoms): 87 s on 16 vCPUs (Intel Xeon).", "rev-vdW-DF2 single points on 3 structures in our DFT code, with a search for lower electronic states (94 atoms): 2,454 s on 16 vCPUs (Intel Xeon).", "RPBE single points on 3 structures in our DFT code, with a search for lower electronic states (94 atoms): 3,683 s on 16 vCPUs (Intel Xeon).", "r²SCAN+rVV10 force constants by finite differences in our DFT code, 5 runs (30 to 94 atoms): 266 to 5,971 s each on 16 vCPUs (AMD EPYC, Intel Xeon, Intel Xeon Platinum 8488C)."]}